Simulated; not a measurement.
{"formula": "TaSi2", "space_group": "P6_222", "property": "dilute substitutional solute", "of": {"solute": "As"}, "method": {"name": "r²SCAN supercell, relaxed in a fixed cell and corrected for its strain", "program": "dft", "known_error": "In pure non-magnetic metals, plain r²SCAN missed 22 measured heats of solution by 0.13 eV on average and up to 0.5, 32 changes of volume by 0.6 Å³ and up to 3.8, with transition metals' the worst, and 18 bindings with a vacancy by 0.07 eV and up to 0.2, and all three heats at saturation were 0.3 to 0.7 eV too high; no compound was checked."}, "notes": ["One atom of As took the place of one of Si or Ta in a supercell of 72 atoms that repeats every 9.6 Å, and the atoms were relaxed in the fixed cell. Each of two unlike sites was calculated.", "No site between the atoms was calculated. Each relaxation kept its starting symmetry, so a lower form with less would have been missed. Zero-point motion and the entropy of vibrations are left out.", "The values leave out spin–orbit coupling."], "values": {"replaces": "Si", "heat_of_solution_from_its_element_eV": 0.39, "chemical_potential_of_the_replaced_atom_for_that_heat_from_its_element_eV": -0.22, "heat_of_solution_at_saturation_eV": 0.88, "change_of_volume_Å3_per_solute_atom": 2.3, "strongest_binding_with_a_neighbouring_vacancy_that_is_not_rare_at_that_chemical_potential_eV": 0.58, "that_vacancy_is_of": "Si"}, "structure": {"cell": {"a": 4.78, "c": 6.555}, "sites": [["Ta", "3c", 0.5, 0, 0], ["Si", "6i", 0.1583, 0.3166, 0]], "relaxed_in": "r²SCAN", "starting_structure": "a calculated one from the Materials Project"}, "ground_state": {"method": "r²SCAN", "program": "dft", "energy_above_hull_meV_per_atom": 0, "magnetic_order": "none"}, "notes_on_the_results": {"notes": ["Its heat of solution on Si is 0.39 eV, counted from black As (space group Cmce, not its usual form). That is for the growth of the host that favours the solute most, with a chemical potential, counted from the element at 0 K, of −0.22 eV for Si, in equilibrium with solid Ta₅Si₃ from the Materials Project. It would be 4.22 eV on Ta, in the growth that favours each. So those differences aren't site preferences. In a growth in which the host is poorest in Si, the As prefers the site of Si to that of Ta by 4.27 eV. In a growth in which the host is poorest in Ta, the As prefers the site of Si to that of Ta by 3.61 eV. At saturation the heat on Si is 0.88 eV, with chemical potentials, counted from the elements at 0 K, of −0.26 eV for As and 0.00 eV for Si, in equilibrium with solid TaSiAs from the Materials Project. The higher that is, the less dissolves.", "Relaxing moves the nearest atoms: 5 Si by 0.07 Å outwards on average; 5 Ta by under 0.01 Å on average. By the cell's stress and the host's bulk modulus, each atom of As would swell the crystal by 2.3 Å³, or 16% of a mean atom's volume. No moment was put on the solute.", "Its binding energy with a vacancy of Si at 2.55 Å is 0.58 eV, so they attract. There the As, which is on Si, moves 0.15 Å towards the empty site. With other neighbours it is 0.37 eV for Ta at 2.60 Å, 0.37 eV for Si at 2.83 Å, 0.37 eV for Si at 2.62 Å and 0.32 eV for Ta at 2.73 Å, and no more for the rest. Each is counted from the solute and the vacancy in cells of their own, with every cell corrected for its strain. A lone vacancy takes 1.79 eV on Si and 2.57 eV on Ta, in the growth for which the heat of solution is given. A kind that takes over 0.3 eV more than the cheapest is rare, and its binding doesn't count."]}, "run_times": {"this_property": ["Choice of a supercell: 3 s on 16 vCPUs (AMD EPYC).", "r²SCAN single point, 3 runs (9 atoms, 1,440 k-points): 17 to 19 s each on 4 vCPUs (AMD EPYC), summing to 53 s.", "r²SCAN single point, 20 runs: from 62 s (71 atoms, 18 k-points, spin-polarised) to 6.7 min (71 atoms, 180 k-points) on 16 vCPUs (AMD EPYC), summing to 59 min.", "r²SCAN relaxation in a fixed cell, 20 runs (18 k-points): from 38 s (72 atoms, 4 steps) to 1.8 min (71 atoms, 6 steps) on 16 vCPUs (AMD EPYC), summing to 20 min.", "Together these used 21 vCPU-hours.", "Its runs, timed or not, include those on the perfect crystal, but not any shared ones behind its elements' energies and its competing phases."]}}